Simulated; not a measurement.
{"formula": "Ca6GaN5", "space_group": "P6_3/mcm", "property": "point defect", "of": {"defect": "Ca vacancy"}, "method": {"name": "HSE06 supercell at one k-point, with the atoms held where r²SCAN left them after a search in PBEsol, and corrected for its size, with a higher spin's energy counted from its closed shell's by a second code", "program": "VASP 6.6.1, with our DFT code for the band gap and the permittivities, our DFT code for the energy of a higher spin against its closed shell, and pydefect 0.10.1 for the correction", "known_error": "This sort of defect wasn't checked systematically, but donors' levels deeper than 0.1 eV were 0.3 eV from measured ones on average, and anion vacancies' 0.5 eV. None of those checks against measurement had a state whose energy was counted from its closed shell's by a second code, as one is here."}, "notes": ["Charges from +4 to −2 were calculated, in a supercell of 72 atoms whose images lie 10.9 Å apart. There, at one mean-value k-point, away from Γ, VASP relaxed 26 defect structures with PBEsol, and then, with r²SCAN, the best at each charge that the defect held. A relaxation stops, often at its first step in the second functional, once it is predicted to gain under 4 meV more in the first or 8 meV in the second, and that gain is counted. One that runs out of steps may have up to 50 meV left. The size correction (after Kumagai and Oba) uses a static permittivity of 13.4 to 14.7 by axis.", "At a charge of 0 or above, the vacancy's holes can bond the anions around it in many ways. So further starting structures brought those anions together, or moved one towards the empty site. The most promising new structures, if any, were also relaxed in r²SCAN, and count where it finds them clearly lower. A still lower one isn't ruled out.", "Only the nearest neighbours are listed, so longer bonds may be left out."], "caution": "Some of these results are doubtful; see the notes after them.", "structure": {"cell": {"a": 6.287, "c": 12.131}, "sites": [["Ca", "12k", 0.4099, 0, 0.1228], ["Ga", "2a", 0, 0, 0.25], ["N", "4d", "1/3", "2/3", 0], ["N", "6g", 0.7036, 0, 0.25]], "relaxed_in": "r²SCAN", "starting_structure": "a calculated one from the Materials Project"}, "values": {"host_band_gap_eV": 1.63, "stable_charges": null, "transition_levels": [{"charges": "+4/+3", "above_valence_band_eV": null, "below_conduction_band_eV": null}, {"charges": "+3/+2", "above_valence_band_eV": null, "below_conduction_band_eV": null}, {"charges": "+2/-2", "above_valence_band_eV": 1.29, "below_conduction_band_eV": 0.34}]}, "ground_state": {"method": "r²SCAN", "program": "our DFT code", "energy_above_hull_meV_per_atom": 0, "magnetic_order": "none"}, "notes_on_the_results": {"notes": ["VASP then ran HSE06 on eight of the defect's structures and on the perfect cell, with the atoms held. Those are the states that were stable in r²SCAN or might become so, and the hybrid hasn't tested any other charge. The valence-band top is the perfect cell's highest level, moved by r²SCAN's step from its k-point to the true top, and the gap of 1.6 eV is HSE06's by our DFT code.", "A hybrid can put a charge's structures and spins in another order than r²SCAN does, and tends to favour bonds between anions. So any other one that r²SCAN had relaxed was to be repeated too, if by r²SCAN's differences of energy it would come within 0.2 eV of being stable in HSE06, or within 0.8 eV where it has more such bonds than r²SCAN's choice. None came so near.", "The level (+2/−2) lies 1.29 eV above the valence-band top and 0.34 eV below the conduction-band bottom. It takes more than one electron at once (negative U), and there the charge +1 lies 0.24 eV higher by a hydrogen-like estimate, 0 lies 0.13 eV higher and −1 lies 0.22 eV higher.", "At a charge of −2, its 5 nearest N (at first 2.41 to 2.77 Å away) move about 0.2 Å outwards. At a charge of +2, one N atom nearby moves 2.7 Å, into the empty site, and then has 2 N at 1.33 Å. At a charge of +3, with one unpaired electron and 73% of the atoms' spin on two N and one Ga, one N atom nearby moves 2.6 Å, into the empty site, and then has 2 N at 1.33 Å. At a charge of +4, one N atom nearby moves 2.6 Å, into the empty site, and then has 2 N at 1.33 Å.", "Where a closed shell's last filled and first empty orbitals lay close in energy and were at least partly localised, our DFT code relaxed it in r²SCAN both without spin and as a triplet. For the charge of 0, where they lay 0.47 eV apart, the triplet was then relaxed in VASP too, and there it lies 0.48 eV lower than the closed shell, and so takes its place. Our DFT code then ran HSE06 on both spins, each held at its own structure in r²SCAN. The higher spin's energy is VASP's for the closed shell plus our DFT code's difference, and its atoms' spins are our DFT code's, by Hirshfeld's partition. In HSE06 the triplet at 0 is 0.42 eV lower than the closed shell, and takes its place. No state with opposed spins and no net moment was sought.", "At a charge of +1, HSE06 leaves a force of 1.9 eV/Å, net of any in the perfect cell, on an atom of a localised state that misses being stable by 0.46 eV, so that state might gain up to some tenths of an eV by relaxing.", "The study in r²SCAN has these doubts, which the hybrid hasn't tested. With the Fermi level at the valence-band top, Ga on Ca's site and a distant vacancy of Ga together may cost less, so there this vacancy may turn into such a pair.", "In the study in r²SCAN, the last hole at a charge of +4 is bound hardly more deeply, if at all, than one that traps itself in the perfect crystal, which gains 0.24 eV with its self-interaction avoided. So it may belong or pass to the host, and that charge may not be stable.", "Separate calculations, on this crystal or similar ones, suggest that, at a charge of +4, the vacancy may have a lower structure than this search found. So the values that this is estimated to change most aren't given, and others may be off by some tenths of an eV. The other values and notes are for the structures that were found, which may persist behind a barrier that wasn't calculated.", "The remaining notes are on the crystal's structure and ground state.", "At its size, the gap in r²SCAN is typically 20 to 40% too narrow, by our tests, and can be under half the real one."]}, "run_times": {"this_property": ["Our DFT code, r²SCAN single point (24 atoms, 32 k-points): 11 s on 4 vCPUs (AMD EPYC).", "Our DFT code, HSE06 single point with band energies (24 atoms, 75 k-points, bands at 1 k-point): 2.5 min on 16 vCPUs (AMD EPYC).", "Our DFT code, r²SCAN single point with band energies (24 atoms, 75 k-points, bands at 4 k-points): 15 s on 4 vCPUs (AMD EPYC).", "Our DFT code, r²SCAN DFPT Γ-point phonons, permittivity and Born charges with their ground state (24 atoms, 75 k-points, further k-points of its own for the field's response): 82 s on 16 vCPUs (AMD EPYC).", "pydefect, finite-size charge corrections, 40 runs: 1 to 5 s each on 4 vCPUs, summing to 97 s.", "Our DFT code, r²SCAN relaxation of a supercell's atoms, to compare its spins, 2 runs (71 atoms, 1 k-point): 3.1 min (2 steps) and 27 min (spin-polarised, 12 steps) on 4 vCPUs (Intel Xeon).", "Our DFT code, HSE06 single point of a supercell, to compare its spins, 2 runs (71 atoms, 1 k-point): 4.9 min and 5.5 min (spin-polarised) on 4 vCPUs (Intel Xeon).", "Its runs, timed or not, include those on the perfect crystal, and the semilocal search for the defect's structures."]}}